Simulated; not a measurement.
{"formula": "La3PtAg", "space_group": "C2/m", "property": "magnetic ground state among collinear orders", "method": {"name": "r²SCAN", "program": "dft", "known_error": "On metals with no moment on V to Ni or in an f shell in our tests, it told rightly whether a magnet has a net moment or is an antiferromagnet in 4 of 7, gave moments to 7 of 18 that have no magnetic order, and made weak magnets' moments several times too large. Its competing phases and elements may have used any of our builds. Put on one zero, their energies agreed within 0.13 meV per atom in nine of ten, but about one magnetic run in fifty ended in another state."}, "notes": ["The moments are spins alone, and a site's is that within a sphere whose radius is about 0.4 of its atom's shortest bond.", "A label such as La1 counts that element's sites, in the structure's order.", "The values with spin–orbit coupling rest on a further run, with no atom moved and the spins started along c. All the others leave it out.", "The polarisation is averaged over about 0.1 eV."], "caution": "Some of these results are doubtful; see the notes after them.", "values": {"magnetic_order": "ferromagnetic", "kind_of_order_is_decided_in_this_method": false, "net_moment_μB_per_formula_unit": 0.13, "magnetisation_T": 0.01, "site_moments_μB": {"La1": 0.06}, "spin_polarisation_at_fermi_level_percent": 5, "with_spin_orbit": {"net_spin_moment_μB_per_formula_unit": 0.18}, "without_it_on_the_same_k_points": {"net_spin_moment_μB_per_formula_unit": 0.18}, "list_of_orders": [{"order": "parallel spins", "energy_meV_per_magnetic_atom": 0}, {"order": "no moments", "energy_meV_per_magnetic_atom": 3.6}]}, "structure": {"cell": {"a": 21.114, "b": 4.113, "c": 6.919, "beta": 97.46}, "sites": [["La", "4i", 0.0081, 0, 0.2504], ["La", "4i", 0.1732, 0, 0.0901], ["La", "4i", 0.3746, 0, 0.4152], ["Pt", "4i", 0.4232, 0, 0.991], ["Ag", "4i", 0.2365, 0, 0.6323]], "relaxed_in": "r²SCAN", "starting_structure": "a calculated one from the Alexandria database"}, "ground_state": {"method": "r²SCAN", "program": "dft", "energy_above_hull_meV_per_atom": 63}, "notes_on_the_results": {"notes": ["By their coarse meshes of k-points, the list's energies can be several meV off.", "The magnetic order is undecided, since the lowest states are too close to rank with confidence. The values are for one of them. DFT often gives a metal weak moments that the real one lacks, so this one's may not be real.", "No state is clearly lower than this one, of those found from seven collinear starts. The list's distances and energies, per magnetic atom, are from rougher runs with fewer k-points, on the structure relaxed from parallel spins. With the two compared states relaxed and with the full k-points, the best other state lies 2.1 meV per magnetic atom higher. One rougher run, whose opposed spins are slight within the atomic spheres, ended level with parallel spins, and isn't counted among the other states. The atoms that count as magnetic here are 1/3 of the La.", "Its states at the Fermi level have no value with spin–orbit coupling, since the ground state and the further runs with it and without it don't all have the same net moment, which may or may not be the coupling's doing."]}}